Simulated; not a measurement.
{"formula": "Sm3GaO6", "space_group": "Cmc2_1", "property": "phonon spectrum", "method": {"name": "harmonic phonons by finite displacements in r²SCAN", "program": "Our DFT code for the forces and phonopy 4.13 for the interpolation, with our own scripts for the force constants and sums", "known_error": "In our tests of r²SCAN on insulators without moments, the highest optical frequency at Γ, without any longitudinal shift, was typically 1.3% from the measured one (91 crystals) and the entropy at 298 K 1.2% (62), with nine in ten within about 6 and 4%, but one soft polar mode was 30% too low."}, "notes": ["The force constants are from frozen waves at 6 distinct wavevectors, on a superlattice that is at least 11 Å across.", "The LO–TO splitting is from Born charges and ε∞ found by perturbation theory in our DFT code with r²SCAN.", "The optical frequencies at Γ are without the shift of the longitudinal modes.", "The sums over the modes are given whether or not the crystal survives to each temperature, and leave out anharmonicity and thermal expansion.", "The sums also lack the part of the 4f electrons that are held in the core.", "An instability between the calculated wavevectors could be missed, as could a weak one to a uniform strain.", "The Debye temperature is that of a Debye spectrum with the same mean frequency, and can lie far from the usual one, which rests on the sound waves.", "The dispersion's lines are in the reciprocal axes of the conventional cell, and run from Γ up to the wave that doubles the primitive cell. A point with * is interpolated, which is least sure for the lowest branches, and can make a real mode imaginary. At ζ = 0 the longitudinal modes have their shift for that direction.", "Wavevectors q are in the reciprocal axes of the conventional cell. After ≡ comes the shortest equivalent one.", "Our tests of these vibrations against measurement had no crystal with a partly filled 4f shell in the core.", "The remaining notes are on the crystal's structure and ground state.", "Sm is calculated as trivalent, with its 4f electrons held in the core, so their moment and levels are left out. Its PAW file is pslibrary's, regenerated with an added f projector that was set by agreement with VASP.", "Sm's empty 4f level may really lie below the conduction band, and narrow the gap.", "The gap in r²SCAN is usually too narrow, unless a real 4f level lies inside it."], "values": {"has_imaginary_modes": false, "highest_frequency_cm-1": 670, "optical_frequencies_at_gamma_cm-1": [72, 100, 109, 113, 113, 117, 126, 131, 135, 135, 144, 158, 161, 172, 173, 181, 188, 193, 217, 226, 234, 237, 240, 241, 284, 304, 305, 312, 329, 329, 336, 340, 344, 344, 345, 351, 365, 378, 394, 401, 414, 416, 417, 440, 481, 511, 542, 547, 554, 565, 568, 578, 598, 605, 627, 637, 661], "highest_longitudinal_frequency_at_gamma_cm-1": 668, "frequencies_at_zone_boundary_cm-1": {"q = (1/2, 1/2, 0)": [59, 66, 66, 72, 96, 108, 112, 121, 123, 128, 129, 130, 136, 138, 145, 167, 171, 176, 184, 188, 197, 208, 216, 217, 236, 251, 256, 293, 306, 315, 321, 327, 328, 333, 338, 343, 356, 361, 366, 369, 383, 392, 401, 414, 431, 440, 483, 487, 507, 542, 557, 561, 563, 583, 593, 609, 618, 624, 656, 656], "q = (1, 0, 0) ≡ (0, 1, 0)": [63, 69, 70, 89, 98, 100, 100, 111, 114, 127, 129, 135, 152, 154, 159, 161, 176, 179, 180, 187, 190, 195, 202, 207, 226, 242, 248, 290, 294, 312, 312, 321, 334, 338, 350, 351, 361, 362, 370, 377, 386, 387, 399, 409, 436, 437, 480, 491, 497, 546, 553, 574, 586, 589, 594, 595, 613, 614, 645, 670], "q = (0, 0, 1/2)": [64, 64, 78, 78, 90, 90, 102, 102, 117, 117, 128, 128, 145, 145, 167, 167, 180, 180, 192, 192, 194, 194, 229, 229, 241, 241, 280, 280, 285, 285, 307, 307, 339, 339, 352, 352, 356, 356, 391, 391, 410, 410, 429, 429, 431, 431, 503, 503, 508, 508, 542, 542, 557, 557, 578, 578, 644, 644, 656, 656], "q = (1, 0, 1/2)": [76, 76, 91, 91, 102, 102, 114, 114, 115, 115, 134, 134, 158, 158, 162, 162, 173, 173, 178, 178, 200, 200, 210, 210, 237, 237, 280, 280, 295, 295, 329, 329, 335, 335, 354, 354, 356, 356, 397, 397, 401, 401, 425, 425, 430, 430, 494, 494, 512, 512, 537, 537, 578, 578, 581, 581, 630, 630, 654, 654], "q = (1/2, 1/2, 1/2)": [76, 76, 90, 90, 100, 100, 109, 109, 118, 118, 124, 124, 147, 147, 166, 166, 181, 181, 183, 183, 195, 195, 217, 217, 248, 248, 278, 278, 300, 300, 322, 322, 341, 341, 347, 347, 360, 360, 382, 382, 400, 400, 422, 422, 440, 440, 501, 501, 509, 509, 540, 540, 559, 559, 589, 589, 635, 635, 653, 653]}, "dispersion_cm-1": {"(ζ, 0, 0)": {"ζ = 0": [0, 0, 0, 72, 100, 109, 113, 113, 117, 126, 131, 135, 135, 144, 161, 172, 173, 175, 181, 188, 193, 219, 226, 234, 237, 241, 241, 284, 304, 312, 324, 329, 336, 340, 340, 344, 345, 348, 365, 378, 394, 401, 407, 416, 417, 440, 480, 489, 511, 542, 547, 554, 565, 568, 598, 605, 627, 637, 645, 661], "ζ = 1/2*": [46, 47, 85, 94, 94, 96, 100, 114, 123, 126, 131, 134, 138, 145, 161, 163, 174, 175, 176, 182, 189, 211, 219, 222, 231, 249, 257, 294, 303, 316, 318, 327, 333, 334, 336, 350, 354, 360, 363, 381, 382, 390, 395, 409, 432, 445, 479, 490, 507, 547, 550, 557, 569, 578, 599, 605, 621, 621, 654, 659], "ζ = 1": [63, 69, 70, 89, 98, 100, 100, 111, 114, 127, 129, 135, 152, 154, 159, 161, 176, 179, 180, 187, 190, 195, 202, 207, 226, 242, 248, 290, 294, 312, 312, 321, 334, 338, 350, 351, 361, 362, 370, 377, 386, 387, 399, 409, 436, 437, 480, 491, 497, 546, 553, 574, 586, 589, 594, 595, 613, 614, 645, 670]}, "(0, ζ, 0)": {"ζ = 0": [0, 0, 0, 72, 100, 109, 113, 115, 117, 126, 131, 135, 135, 144, 158, 161, 172, 173, 187, 193, 196, 217, 226, 234, 237, 240, 241, 284, 304, 305, 329, 329, 333, 340, 344, 344, 345, 351, 365, 378, 394, 401, 408, 414, 416, 437, 481, 484, 512, 542, 547, 565, 567, 578, 598, 605, 617, 636, 637, 663], "ζ = 1/2*": [37, 41, 73, 81, 97, 103, 105, 113, 114, 124, 129, 133, 138, 149, 156, 165, 175, 179, 184, 186, 198, 204, 215, 219, 233, 241, 248, 287, 300, 311, 320, 325, 333, 338, 345, 346, 349, 359, 374, 375, 387, 395, 397, 413, 433, 436, 482, 486, 502, 544, 551, 568, 575, 583, 598, 602, 613, 628, 642, 667], "ζ = 1": [63, 69, 70, 89, 98, 100, 100, 111, 114, 127, 129, 135, 152, 154, 159, 161, 176, 179, 180, 187, 190, 195, 202, 207, 226, 242, 248, 290, 294, 312, 312, 321, 334, 338, 350, 351, 361, 362, 370, 377, 386, 387, 399, 409, 436, 437, 480, 491, 497, 546, 553, 574, 586, 589, 594, 595, 613, 614, 645, 670]}, "(0, 0, ζ)": {"ζ = 0": [0, 0, 0, 72, 100, 109, 113, 114, 117, 126, 131, 135, 135, 144, 158, 161, 173, 181, 188, 191, 194, 217, 227, 234, 237, 240, 241, 284, 305, 308, 312, 329, 329, 336, 343, 344, 344, 351, 365, 378, 379, 398, 414, 416, 417, 440, 481, 511, 518, 545, 547, 554, 565, 568, 578, 598, 627, 637, 661, 668], "ζ = 1/4*": [37, 42, 74, 90, 92, 101, 104, 105, 118, 119, 122, 129, 134, 144, 152, 167, 182, 182, 185, 199, 207, 208, 224, 226, 237, 242, 255, 284, 295, 302, 308, 321, 331, 344, 345, 346, 350, 358, 372, 389, 390, 412, 417, 417, 423, 439, 480, 507, 515, 537, 541, 555, 559, 561, 576, 590, 635, 640, 658, 664], "ζ = 1/2": [64, 64, 78, 78, 90, 90, 102, 102, 117, 117, 128, 128, 145, 145, 167, 167, 180, 180, 192, 192, 194, 194, 229, 229, 241, 241, 280, 280, 285, 285, 307, 307, 339, 339, 352, 352, 356, 356, 391, 391, 410, 410, 429, 429, 431, 431, 503, 503, 508, 508, 542, 542, 557, 557, 578, 578, 644, 644, 656, 656]}}, "density_of_states": {"bin_width_cm-1": 40, "percent_of_modes": [0, 4, 11, 9, 11, 6, 4, 6, 12, 7, 6, 1, 5, 5, 6, 3, 4]}, "mean_frequency_cm-1": 317, "mean_frequency_by_element_cm-1": {"Sm": 145, "Ga": 250, "O": 413}, "debye_temperature_of_the_mean_frequency_K": 607, "widest_gap_cm-1": 34, "branch_groups": [{"branches": 46, "range_cm-1": [0, 445], "kinetic_energy_percent": {"O": 50, "Sm": 39, "Ga": 11}}, {"branches": 14, "range_cm-1": [479, 670], "kinetic_energy_percent": {"O": 93}}], "zero_point_energy_meV_per_atom": 58.9, "vibrational_free_energy_meV_per_atom": {"50 K": 59, "100 K": 57, "200 K": 46, "298 K": 28, "600 K": -67, "1000 K": -249}, "vibrational_entropy_J_per_K_mol_atoms": {"50 K": 1.6, "100 K": 5.7, "200 K": 14.5, "298 K": 21.8, "600 K": 37.2, "1000 K": 49.5}, "isochoric_heat_capacity_J_per_K_mol_atoms": {"50 K": 3.5, "100 K": 9.0, "200 K": 16.4, "298 K": 20.0, "600 K": 23.5, "1000 K": 24.4}, "isochoric_specific_heat_at_298_K_J_per_g_K": 0.325, "mean_on_site_force_constant_N_per_m": {"Sm": 234, "Ga": 355, "O": 180}, "rms_displacement_along_one_axis_at_298_K_Å": {"Sm": 0.066, "Ga": 0.068, "O": 0.079}, "rms_displacement_along_one_axis_at_0_K_Å": {"Sm": 0.031, "Ga": 0.037, "O": 0.055}, "rms_displacement_by_axis_at_298_K_Å": {"Sm": {"a": 0.066, "b": 0.067, "c": 0.065}, "Ga": {"a": 0.075, "b": 0.068, "c": 0.06}, "O": {"a": 0.082, "b": 0.079, "c": 0.076}}}, "structure": {"cell": {"a": 9.072, "b": 11.37, "c": 5.527}, "sites": [["Sm", "4a", 0, 0.1034, 0], ["Sm", "8b", 0.1928, 0.3942, 0.0454], ["Ga", "4a", 0, 0.3077, 0.5782], ["O", "4a", 0, 0.2845, 0.2488], ["O", "4a", 0, 0.4591, 0.7121], ["O", "8b", 0.1554, 0.2386, 0.7489], ["O", "8b", 0.1597, 0.0142, 0.2742]], "relaxed_in": "r²SCAN", "starting_structure": "a measured one from the Crystallography Open Database"}, "ground_state": {"method": "r²SCAN", "program": "our DFT code", "energy_above_hull_meV_per_atom": 0, "magnetic_order_without_4f_moments": "none"}, "notes_on_the_results": {"notes": ["The zone's boundary is listed only where a wave doubles the cell. The softest mode there has 83% of its kinetic energy on Sm and 10% on O. Sm moves furthest."]}, "run_times": {"this_property": ["Our DFT code, r²SCAN single point, 35 runs (20 atoms, 48 k-points): 27 to 59 s each on 4 vCPUs (AMD EPYC), summing to 20 min.", "Our DFT code, r²SCAN single point, 111 runs (40 atoms, 24 k-points): 20 to 34 s each on 16 vCPUs (AMD EPYC), summing to 49 min.", "Our DFT code, r²SCAN DFPT permittivity and Born charges with their ground state (20 atoms, 36 k-points, 96-point k-mesh for the field's response in a reduced basis): 12 min on 4 vCPUs (Intel Xeon Platinum 8488C).", "phonopy, phonon spectrum and thermal properties from given force constants (20 atoms): 8 s on 4 vCPUs (Intel Xeon).", "phonopy, phonon density of states from given force constants (20 atoms): 4 s on 4 vCPUs (Intel Xeon).", "phonopy, phonon dispersion from given force constants (20 atoms): 1 s on 4 vCPUs (Intel Xeon).", "Together these used 15 vCPU-hours."]}}